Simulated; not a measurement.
{"formula": "TeSe2", "space_group": "R-3m", "property": "dielectric response", "method": {"name": "r²SCAN perturbation theory for the field, and r²SCAN+rVV10 finite displacements for the vibrations, at 0 K", "program": "dft", "known_error": "In our tests against measurements, in r²SCAN, electronic permittivities were typically 5% off (81 crystals)."}, "notes": ["The remaining notes are on the crystal's structure and ground state.", "The ground state's two gaps alone don't show whether spin–orbit coupling has inverted the bands.", "With spin–orbit coupling a gap in r²SCAN+rVV10 is usually too narrow, unless the bands are inverted, so it needn't be nearer the real one than the gap without."], "caution": "Some of these results are doubtful; see the notes after them.", "values": {"static_permittivity": null, "electronic_permittivity": null, "ionic_permittivity": null, "refractive_index": null, "principal_refractive_indices": null, "birefringence": null, "reflectance_below_the_gap": null, "electronic_polarisability_Å3_per_formula_unit": null, "static_permittivity_tensor": null, "electronic_permittivity_tensor": null, "born_charges_e": null, "infrared_active_frequencies_cm-1": null, "permittivity_that_each_adds": null, "other_optical_frequencies_cm-1": null, "highest_polar_longitudinal_frequency_cm-1": null}, "structure": {"cell": {"a": 3.937, "c": 37.108}, "sites": [["Te", "3a", 0, 0, 0], ["Te", "3b", 0, 0, 0.5], ["Se", "6c", 0, 0, 0.1217], ["Se", "6c", 0, 0, 0.2884]], "relaxed_in": "r²SCAN+rVV10", "starting_structure": "a calculated one from the Alexandria database"}, "ground_state": {"method": "r²SCAN+rVV10", "program": "dft", "energy_above_hull_meV_per_atom": 14, "magnetic_order": "none"}, "notes_on_the_results": {"notes": ["The numbers that follow are only as calculated, and are too unsure to count as results. In r²SCAN+rVV10 the least direct gap is only 0.19 eV, under our limit of 0.3 eV, below which the response to a field may not be converged.", "Electronic permittivity ε∞, with the ions held: 26.29 in the plane of a and b and 13.03 along c, with a mean of 21.87. Well below the gap and above the vibrations, the mean gives a refractive index of 4.677, and the birefringence is 1.517, with the lower index for a field along c. The least direct gap is only 0.19 eV in r²SCAN+rVV10, whose gaps are usually too narrow, so the electronic permittivity and the figures that grow with it may be too large. In our tests r²SCAN's ε∞ was 7% above measurement in GaAs, but 29% in Cu₂O, whose band edge has d states.", "Born charges in e, as means over directions: Te1 +6.59 (principal values +1.05, +9.36 and +9.36), Te2 +6.80 (principal values +0.99, +9.70 and +9.70), Se1 −3.33 (principal values −4.76, −4.76 and −0.47), Se2 −3.36 (principal values −4.76, −4.76 and −0.55).", "Static permittivity, with the ions free and the cell held: 248 in the plane of a and b and 13.2 along c, with a mean of 170. Of the 148 that the ions add to the mean permittivity, 120 comes from the vibration at 63 cm⁻¹ (kinetic energy 57% Te and 43% Se) and 25.1 from that at 18 cm⁻¹ (58% Te and 42% Se). The polar vibrations' mean frequency, weighted by what each adds and taken over inverse squares, is 37 cm⁻¹.", "Optical vibrations at Γ, without the longitudinal shift, in cm⁻¹: 18* (×2), 42*, 63* (×2), 83* (×2), 136 (×2), 137 (×2), 161, 163, 222*, 227*. Those marked * are infrared-active. The lowest optical vibration's kinetic energy is 58% Te and 42% Se, and the highest one's 54% Te and 46% Se. With the field that a long polar wave brings, the highest frequency in any direction is 227 cm⁻¹.", "The lowest frequency is too near zero to tell whether the crystal would distort, since for such a vibration a real one under 20 cm⁻¹ can't be told from an imaginary one.", "Spin–orbit coupling more than halves the gap in r²SCAN+rVV10, so these values, which leave it out, may be far off.", "The remaining notes are on the crystal's structure and ground state.", "The crystal's relaxation began in space group C2/m with 6 atoms in the primitive cell, and ended within 0.03 Å of the higher symmetry of space group R-3m.", "The crystal lies 14 meV per atom above another structure of this formula, one from the Materials Project in space group C2, whose strongest bonds, judged by their lengths, form chains.", "In r²SCAN+rVV10, a gap as narrow as this crystal's is often half the real one, or less."]}, "run_times": {"this_property": ["r²SCAN+rVV10 finite-difference Γ-point phonons with their ground state, 2 runs (6 atoms): 86 s (240 k-points) and 4.0 min (900 k-points) on 16 vCPUs (AMD EPYC).", "r²SCAN DFPT permittivity and Born charges with their ground state (6 atoms, 240 k-points, further k-points of its own for the field's response): 79 s on 16 vCPUs (AMD EPYC).", "Together these used 1.8 vCPU-hours."]}}